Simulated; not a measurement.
{"formula": "Rh2AgZn9", "space_group": "P4/mmm", "property": "Bader charges", "method": {"name": "r²SCAN, with Bader's analysis of the density", "program": "our DFT code", "known_error": "In our tests on over 100 crystals, our DFT code's and VASP's mean charges of an element differed by 0.01 e in the median, and by about 0.3 e at most, in perchlorates, where our DFT code's match a calculation with all the electrons."}, "notes": ["Sites are numbered by element in the order of the structure's list, and are given only where an element's atoms differ by 0.05 e or more.", "A Bader charge is not an oxidation state: in a salt it's usually smaller, and in an alloy it also counts how the atoms share the space.", "Our own script averages the atoms' charges, and gives any maximum of the density on a bond between two like atoms of a non-metal or metalloid to those atoms.", "Electrons between the atoms, as in an electride, count as an atom's unless the density has a maximum there."], "structure": {"cell": {"a": 3.807, "c": 11.498}, "sites": [["Rh", "2g", 0, 0, 0.3407], ["Ag", "1a", 0, 0, 0], ["Zn", "1c", 0.5, 0.5, 0], ["Zn", "2e", 0, 0.5, 0.5], ["Zn", "2h", 0.5, 0.5, 0.3356], ["Zn", "4i", 0, 0.5, 0.1762]], "relaxed_in": "r²SCAN", "starting_structure": "a calculated one from the Alexandria database"}, "values": {"mean_charges_e": {"Rh": -0.69, "Ag": -0.35, "Zn": 0.19}, "charges_of_unlike_sites_e": {"Zn1": 0.07, "Zn2": 0.23, "Zn3": 0.25, "Zn4": 0.18}, "mean_basin_volumes_Å3": {"Rh": 17.5, "Ag": 17.5, "Zn": 12.7}}, "ground_state": {"method": "r²SCAN", "program": "our DFT code", "energy_above_hull_meV_per_atom": 30, "magnetic_order": "none"}, "run_times": {"this_property": ["Our DFT code, r²SCAN single point with Bader charges (12 atoms, 486 k-points): 31 s on 4 vCPUs (AMD EPYC)."]}}